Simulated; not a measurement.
{"formula": "K2GdIrO6", "space_group": "Fm-3m", "property": "relaxed structure and formation energy", "method": {"name": "r²SCAN", "program": "Our DFT code, and our DFT code for spin–orbit coupling, in r²SCAN's locally collinear form", "known_error": "On oxides and halides in our tests, it missed measured formation enthalpies by 0.07 eV per atom and volumes by 1% on average. Its competing phases and elements may have used any of our builds. Put on one zero, their energies agreed within 0.13 meV per atom in nine of ten, but about one magnetic run in fifty ended in another state."}, "notes": ["A learned potential took the relaxation's first steps, and DFT finished it. No distortion of lower symmetry was looked for, except any that an order of spins or orbitals brings, so the crystal may be unstable against one.", "The values with spin–orbit coupling rest on a further run, with no atom moved and the spins started along c. All the others leave it out. In our tests on six compounds, our DFT code and VASP differed by 0.01 eV per atom on average in the coupling's effect on the formation energy.", "The hull is built from a list of measured and predicted phases of these elements, in the same method. Most of those were relaxed by a learned potential and then loosely by DFT, which in a few left the potential's cell as it was.", "In our tests the cohesive energies of 22 transition metals missed by 0.4 eV per atom on average, and a compound carries its elements' errors in proportion.", "The states at the Fermi level are averaged over about 0.1 eV.", "The formation energy is relative to bcc K, ferromagnetic hcp Gd, fcc Ir and O₂ molecules.", "Our list of phases has no other structure of this formula, so none was compared.", "Without a U, r²SCAN can turn an insulating oxide or halide with moments into a metal.", "The magnetic orders were compared without spin–orbit coupling, which is strong on Ir, and can change which is lowest.", "r²SCAN can give a metal moments that are too large, or that the real one lacks, and can choose the wrong order."], "caution": "Some of these results are doubtful; see the notes after them.", "structure": {"cell": {"a": 8.302}, "sites": [["K", "8c", 0.25, 0.25, 0.25], ["Gd", "4a", 0, 0, 0], ["Ir", "4b", 0.5, 0.5, 0.5], ["O", "24e", 0.2721, 0, 0]], "relaxed_in": "r²SCAN", "before_relaxation": {"source": "a guess, made by putting other elements into another crystal's structure, and relaxing or resizing it with learned potentials", "space_group": "Fm-3m", "cell": {"a": 8.318}, "sites": [["K", "8c", 0.25, 0.25, 0.25], ["Gd", "4a", 0, 0, 0], ["Ir", "4b", 0.5, 0.5, 0.5], ["O", "24e", 0.2711, 0, 0]]}}, "values": {"formation_energy_eV_per_atom": -1.854, "energy_above_hull_meV_per_atom": 0, "cohesive_energy_eV_per_atom": 4.84, "band_gap_eV": 0.0, "states_at_fermi_level_per_eV_per_atom": 0.45, "unenhanced_sommerfeld_coefficient_mJ_per_K2_per_mol_of_atoms": 1.06, "density_g_per_cm3": 6.08, "volume_Å3_per_atom": 14.3, "magnetic_order": "ferrimagnetic", "kind_of_order_is_decided_in_this_method": false, "net_moment_μB_per_formula_unit": 5.04, "formation_energy_with_spin_orbit_eV_per_atom": -1.866, "band_gap_with_spin_orbit_eV": 0.0, "states_at_fermi_level_with_spin_orbit_per_eV_per_atom": 0.41, "dimensions_of_bonding": 3, "is_polar": false, "nearest_neighbours_Å": {"Ir–O": 1.89, "Gd–O": 2.26, "K–O": 2.94}, "neighbours": {"K": "12 O at 2.94 Å [KO₁₂ cuboctahedron]", "Gd": "6 O at 2.26 Å [GdO₆ octahedron]", "Ir": "6 O at 1.89 Å [IrO₆ octahedron]", "O": "1 Ir at 1.89 Å, 1 Gd at 2.26 Å and 4 K at 2.94 Å"}, "shortest_distances_of_other_pairs_Å": {"K–Gd": 3.59, "K–Ir": 3.59}, "lowest_mixture_of_other_formulas": [{"formula": "K3IrO5", "space_group": "C2/m", "share_of_atoms": 0.525, "formation_energy_eV_per_atom": -1.322, "structure_is_from": "our own calculations"}, {"formula": "Gd6IrO12", "space_group": "R-3", "share_of_atoms": 0.317, "formation_energy_eV_per_atom": -3.149, "structure_is_by_analogy": true}, {"formula": "KIrO3", "space_group": "Pn-3", "share_of_atoms": 0.125, "formation_energy_eV_per_atom": -1.227, "structure_is_from": "the Materials Project"}, {"formula": "O2", "space_group": "C2/m", "share_of_atoms": 0.033, "formation_energy_eV_per_atom": -0.028, "structure_is_from": "the Materials Project"}], "energy_above_that_mixture_meV_per_atom": -8}, "notes_on_the_results": {"notes": ["Through its 6 O, Gd shares corners with 6 Ir. Through its 6 O, Ir shares corners with 6 Gd. That count leaves out K.", "The relaxed crystal is itself among the listed phases, one built by analogy with a form of K₂YIrO₆.", "The magnetic order is undecided, since the lowest states are too close to rank with confidence.", "With spin–orbit coupling, Ir's spin density can point many ways within each atom, and r²SCAN has no unique form for that. The run with it takes the locally collinear form, which follows the spin's direction at each point. The gap and Ir's spin can depend strongly on that choice, and on the code. The projected form, which is our DFT code's default and takes only the spin along one axis, tends to give narrower gaps, and the multicollinear form wider ones. None is known to be the most accurate. We haven't tested this form's energies or densities of states against another code."]}, "run_times": {"relaxation_and_ground_state": ["The learned potential PET-OMat, first guess at the structure, which DFT may not use (10 atoms): 8 s on 4 vCPUs (Intel Xeon).", "Our DFT code, r²SCAN single point, 24 runs (spin-polarised): from 8 s (10 atoms, 5×5×5 k-mesh, light settings) to 33 s (20 atoms, 108 k-points, light settings) on 4 vCPUs (Intel Xeon), summing to 7.0 min.", "Our DFT code, r²SCAN single point, 3 runs (spin-polarised): from 5 s (20 atoms, 108 k-points, light settings) to 19 s (20 atoms, 432 k-points) on 16 vCPUs (AMD EPYC), summing to 39 s.", "Our DFT code, r²SCAN relaxation, 6 runs (spin-polarised): from 7 s (10 atoms, 7×7×7 k-mesh, 5 steps) to 23 s (20 atoms, 196 k-points, 5 steps) on 16 vCPUs, summing to 79 s.", "Our DFT code, r²SCAN single point with band energies (10 atoms, 864 k-points, bands at 68 k-points, spin-polarised): 10 s on 16 vCPUs (AMD EPYC).", "Our DFT code, r²SCAN single point with band energies (10 atoms, 864 k-points, bands at 12 k-points, spin-polarised): 34 s on 4 vCPUs (Intel Xeon).", "Our DFT code, r²SCAN single point (10 atoms, 5×5×5 k-mesh, with the density of states on a finer mesh, spin-polarised): 25 s on 4 vCPUs (Intel Xeon).", "Our DFT code, r²SCAN+SOC single point (10 atoms, 5×5×5 k-mesh, with the density of states on a finer mesh): 1.7 min on 4 vCPUs (Intel Xeon).", "Together these used 74 vCPU-minutes."]}}